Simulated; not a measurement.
{"step": "Rh(cod)(Cp)* → Rh(cod)* + (Cp)*", "covered_by": "O*, 14 in the cell, or 7.9 a nm²", "abbreviations": {"cod": "1,5-cyclooctadiene, C8H12", "Cp": "cyclopentadienyl, C5H5"}, "face": "Rh(211)", "about": "Part of a network of reactions for the thermal atomic layer deposition of Rh on itself. The slab was cut from the crystal at rev-vdW-DF2's lattice (a = 3.811 Å), and is 8.4 Å thick, with its lowest 50% of atoms held. It has (111) terraces three atoms wide, between (100) steps. In rev-vdW-DF2's tests of this slab with Cl, CO and an adatom, a finer k-mesh than the energies' moved an energy of adsorption by up to 0.02 eV (1.3%), a wider cell (where the site was the same) by 0.006 eV (0.4%), and more held layers by 0.03 eV (1.7%), where the percentages are of those energies' mean size. The clean slab has no moment in rev-vdW-DF2, but r²SCAN+rVV10 has a magnetic state that is 2 meV an atom lower, which isn't used.", "method": "Plane-wave PAW DFT in our DFT code. rev-vdW-DF2 made the structures and vibrations, from starts that learned potentials proposed, and r²SCAN+rVV10, optB88-vdW and RPBE are single points on those structures. optB88-vdW is close kin to rev-vdW-DF2, so their agreement shows little. RPBE has no dispersion, so it binds large fragments too weakly, to the slab and to each other. A star marks what is adsorbed. Energies are electronic, with no zero-point energy unless they say so. PET-MAD ran with D3 dispersion. The slab is Rh120, with its lowest 60 atoms held, in a cell of 1.78 nm² by 27.5 Å, with a dipole correction. Its k-mesh is 2×2 shifted for structures and 2×2 shifted for energies, which are extrapolated from a Gaussian smearing of 0.2 eV. Each energy had a search for lower electronic states. rev-vdW-DF2's also tested for a magnet, and the other methods have spin only where it found one. In a bond or a structure the slab's atoms are marked (s) and the layer's (l), and z is from the slab's highest atom under the layer alone. Atoms count as bonded within 1.22 times the sum of their covalent radii plus 0.1 Å, and hollows of different stacking aren't told apart. Wavenumbers are with the slab held still, so by the reduced mass the stretch of a bond to one of its atoms is too low, by up to about half where that atom is much the lighter. The layer is held still too, so the stretch of a heavy atom's bond to one of its light atoms can be several times too low. The layer's copies are spectators, and whatever the equation names is added to them. Every structure has that same count, which stay whole on the slab but are arranged anew, and its energy is taken against the layer alone, as its own search arranged it, which needn't be the lowest way. What is added can squeeze the spectators into the rest of a small cell, which can cost more than on a wide face at this coverage. Only a metal atom that is added, bare or in a complex, may bond to spectators, and not if one of its ligands is their like. Any other bond to one counts as another species, and so as another step. Whether such a layer would form, or last at a process's temperature, isn't tested here. Each reactant and product is at its lowest found, in a cell of its own with the whole layer. But Rh(cod)(Cp)* was sought by landing the free molecule, so a lower form may lie behind a barrier. A path may pass through such a form, and the values still count from the given one.", "the_layer_alone_in_rev-vdW-DF2": {"copies_by_their_bonds": {"O to 3 Rh": 13, "O to 2 Rh": 1}}, "search": "The learned potential PET-MAD began 32 scans, tried tops in 64 further arrangements of the spectators, and refined the lowest. DFT tried 3 of its lowest paths, and a lower one may exist. Moves between sites, of the spectators too, are taken to be faster than the step.", "known_errors": ["Against 15 barriers of small molecules on Ru, Rh, Ir and NiAl, derived from measurements (three are those of functionals that match molecular beams, one of them RPBE), the mean absolute error was 0.41 eV (46% of the mean size) in rev-vdW-DF2, 0.50 (55%) in r²SCAN+rVV10, 0.35 (39%) in optB88-vdW and 0.16 (18%) in RPBE. On average rev-vdW-DF2 put the 7 from the gas 0.56 eV (77%) too low, the 5 splittings on the surface 0.29 eV (31%) too low and the 3 recombinations 0.28 eV (22%) too high. In rev-vdW-DF2, 29 differences between them of over 0.2 eV (0.87 on average) were 58% off, and 86% had the right sign. So rev-vdW-DF2 missed our pass mark (0.2 eV and 25%, with differences under 50% off and 85% right in sign). RPBE met it. Trends between faces are barely tested. No measured case had a halogen, a precursor or a large ligand, or was on Mo or a silicide.", "In all 26 whole reactions that were checked against tabulated enthalpies (of metal halides, carbonyls and RuO₄), all four methods put the way from the gaseous precursor to the film too far uphill, by a mean 1.6 to 1.9 eV a molecule (47% to 57% of the mean size). Their spread doesn't show this error, and how it's shared among the steps is unknown.", "That check is of clean faces. Among spectators only two values were checked, water's binding among O on Ru and CO's barrier to burning among O on Rh (with 0.44 of a layer, against the measured 0.5), and the mean absolute error was 0.18 eV (20% of the mean size) in rev-vdW-DF2, 0.33 (37%) in r²SCAN+rVV10, 0.18 (21%) in optB88-vdW and 0.27 (30%) in RPBE. These are too few for a pass.", "A lower arrangement may exist. A fragment that is no step's reactant has seldom had such a start.", "Of 161 random states and tops on covered faces, a search twice as long from another seed found one lower by over 0.1 eV for 29 (18%), by 1.12 eV at most, and only a higher one for 25. It found one for 1 of the 2 that had none.", "In 14 random cases with no spin in the narrower cells, VASP's r²SCAN+rVV10 gave the saddles' heights over their two ends within 0.008 eV of this program's on average (1.0% of their mean size), and 0.04 eV at worst."], "outcome": "The top is a saddle that was converged on DFT's forces, with a negative curvature along its mode. DFT relaxations from its two sides gave the structures before and after it. Those could stop at 0.05 eV/Å, so either may be a shelf and no true minimum.", "top_above_the_reactants_eV": {"covered": {"rev-vdW-DF2": -0.03, "optB88-vdW": -0.05}, "clean": {"r²SCAN+rVV10": 0.31, "optB88-vdW": 0.18, "RPBE": 0.09}}, "top_above_the_free_molecule_eV": {"covered": {"rev-vdW-DF2": -1.09, "r²SCAN+rVV10": -1.51, "optB88-vdW": -1.14, "RPBE": 2.16, "range": "3.67 eV, 249% of their mean size (0.42 eV without RPBE)", "signs": "differ, but only by RPBE's"}, "clean": {"rev-vdW-DF2": -2.93, "r²SCAN+rVV10": -3.45, "optB88-vdW": -2.89, "RPBE": 0.27}}, "rise_of_the_top_from_the_clean_face_eV": {"rev-vdW-DF2": 1.84, "r²SCAN+rVV10": 1.94, "optB88-vdW": 1.74, "RPBE": 1.89, "range": "0.20 eV, 11% of their mean size (0.20 eV without RPBE)", "signs": "agree"}, "entrance": "PET-MAD pressed the molecule through the layer onto the slab and lifted it off in several ways, and DFT relaxed only the highest point of the lowest one or two, with the height of its centre held and springs that keep its bonds from stretching far, which can raise it. A point whose layer then moved by over 0.8 Å is passed over, so the easiest way in may be lower. It lay 3.2 Å from the slab, and at -0.61 eV against the free molecule in rev-vdW-DF2. So no clear barrier over the gas was seen, but the potential may hide one further in.", "rates": {"about": "By transition-state theory, at kT/h over the highest in free energy of the top and the two sides, with no tunnelling, diffusion or count of equivalent paths. Where two fragments meet, a constant is per site, and is to be multiplied by both coverages. The adsorbate's atoms vibrate harmonically on a rigid slab, with imaginary modes and those under 50 cm⁻¹ raised to that, which understates the entropy of what is loosely bound. They leave out the layer's own vibrations and the entropy of its arrangements. The products apart have no energy here, so no rise to them is counted.", "°C": [200, 300, 400], "forward": {"rev-vdW-DF2_zero_point_change_to_the_top_eV": -0.04, "rev-vdW-DF2_prefactor_over_the_top_at_300_°C_per_s": "1.1e+13", "log10_rate_constant_per_s": {"rev-vdW-DF2": [13.0, 13.1, 13.1], "r²SCAN+rVV10": [10.9, 11.3, 11.6], "optB88-vdW": [13.0, 13.1, 13.1], "RPBE": [13.0, 13.1, 13.1], "range": [2.1, 1.8, 1.5], "range_without_RPBE": [2.1, 1.8, 1.5]}}, "from_the_gas": {"about": "Of an ideal gas that is trapped at every collision, and then either leaves or takes this step, on 15 sites a nm². It assumes a free way to where the path begins, which may be a ready hole in the layer, so the real chance may be orders of magnitude lower.", "collisions_per_site_and_s_at_10_Pa": [4900.0, 4400.0, 4100.0], "log10_chance_per_collision_if_the_way_in_is_free": {"rev-vdW-DF2": [0.0, 0.0, 0.0], "r²SCAN+rVV10": [0.0, 0.0, 0.0], "optB88-vdW": [0.0, 0.0, 0.0], "RPBE": [-34.3, -29.4, -25.9], "range": [34.3, 29.4, 25.9], "range_without_RPBE": [0.0, 0.0, 0.0]}}}, "in_rev-vdW-DF2": {"apart": {"Rh(cod)(Cp)*": "Rh to 5 Rh; C to 1 Rh (×5)"}, "along_the_path": {"before": {"eV_against_the_top_on_the_structures_mesh": -0.03, "parting_Rh1–C28_Å": 2.27, "bonded": "Rh to 5 Rh; C to 1 Rh (×5)"}, "top": {"eV_against_the_top_on_the_structures_mesh": 0.0, "parting_Rh1–C28_Å": 2.5, "bonded": "Rh to 5 Rh; C to 1 Rh (×5)"}, "after": {"eV_against_the_top_on_the_structures_mesh": -0.38, "parting_Rh1–C28_Å": 3.13, "bonded": "Rh to 5 Rh; C to 1 Rh (×6)"}}, "at_the_top": {"bonds_to_the_slab_Å": {"Rh1–Rh(s)": [2.58, 2.69, 2.76, 2.81, 2.91], "C2–Rh(s)": [2.15], "C22–Rh(s)": [2.33], "C24–Rh(s)": [2.18], "C26–Rh(s)": [2.17], "C30–Rh(s)": [2.23]}, "own_bonds_Å": {"Rh1–C4": 2.23, "C2–C4": 1.47, "C4–C6": 1.53, "C6–C9": 1.54, "Rh1–C12": 2.26, "C9–C12": 1.51, "Rh1–C14": 2.27, "C12–C14": 1.39, "C14–C16": 1.5, "C2–C19": 1.51, "C16–C19": 1.54, "C22–C24": 1.47, "C24–C26": 1.49, "Rh1–C28": 2.5, "C26–C28": 1.45, "C22–C30": 1.43, "C28–C30": 1.45}, "bader_charge_e": 0.3, "bader_charges_e": {"C2": -0.1, "C4": -0.1, "C6": 0.05, "C9": 0.04, "C12": -0.1, "C14": -0.08, "C16": 0.03, "C19": 0.04, "C22": -0.07, "C24": -0.11, "C26": -0.1, "C28": -0.1, "C30": -0.07}, "work_function_eV": {"the_layer_alone": 5.82, "with_it": 5.02}, "wavenumbers_cm-1": "103i 86 89 104 109 134 147 162 176 179 203 231 239 242 253 275 310 315 340 367 418 459 497 549 551 599 621 672 734 747 764 772 775 777 813 831 853 855 867 871 906 928 943 952 966 972 996 999 1006 1043 1046 1056 1088 1118 1149 1168 1182 1203 1214 1222 1242 1264 1276 1290 1298 1308 1330 1332 1350 1353 1354 1407 1427 1436 1455 1487 2885 2897 2904 2906 2938 2938 2965 2972 2985 2989 2993 2994 3024 3049 3081 3088 3097", "to_the_nearest_spectators_Å": ["H18–O(l) 2.14", "H13–O(l) 2.19", "H27–O(l) 2.22"], "structure_Å": "Rh1 0.00 0.00 0.80; C2 -2.41 0.97 2.00; H3 -3.50 0.80 1.96; C4 -1.64 -0.25 2.29; H5 -2.23 -1.14 2.04; C6 -1.00 -0.47 3.66; H7 -0.75 -1.53 3.74; H8 -1.78 -0.29 4.43; C9 0.26 0.36 3.96; H10 0.95 -0.22 4.57; H11 0.00 1.26 4.55; C12 0.94 0.81 2.69; H13 1.99 0.54 2.54; C14 0.46 1.90 1.96; H15 1.18 2.38 1.28; C16 -0.66 2.81 2.39; H17 -0.28 3.40 3.24; H18 -0.82 3.54 1.59; C19 -2.03 2.21 2.77; H20 -2.79 2.99 2.66; H21 -2.03 1.93 3.85; C22 0.92 -4.48 1.37; H23 0.72 -5.50 1.71; C24 2.27 -4.05 0.98; H25 3.09 -4.59 1.49; C26 2.27 -2.57 1.11; H27 3.15 -2.08 1.54; C28 0.98 -2.16 1.61; H29 0.94 -1.37 2.37; C30 0.16 -3.34 1.77; H31 -0.69 -3.39 2.46; Rh(s) -0.22 1.48 -1.70; Rh(s) 0.32 -1.12 -1.70; Rh(s) 2.14 0.63 -0.91; Rh(s) -2.27 1.10 -0.15; Rh(s) -1.77 -1.54 -0.28; Rh(s) -0.93 -4.14 -0.01; Rh(s) 3.15 -4.59 -0.93; Rh(s) 2.68 -2.03 -0.95; O(l) 0.26 4.36 -0.08; O(l) 3.23 0.86 0.77; O(l) 5.24 -1.41 1.14"}}, "notes": ["Where a top lies below the reactants or the products, the barrier is only the rise to the higher of those.", "In RPBE the reactant lies above the free molecule at this structure, so barriers and rates from that state mean little there."], "doubts": ["Some of these results are doubtful; see the notes after them."], "notes_on_the_results": {"doubts": ["Rh(cod)(Cp)*, with the layer, moves an atom of the slab by about 0.81 Å, so it doesn't simply lie on the face as that was cut.", "Rh(cod)(Cp)* has a ring that lies on the surface, and holds its Rh by only one carbon, so it's well on the way to splitting.", "Rh(cod)(Cp)* on the clean face has a ring that lies on the slab, and holds its Rh by only one carbon, so it's well on the way to splitting."]}, "run_times": ["a search for a fragment's layers with the learned potential PET-MAD (160 atoms): 5,590 s on 16 vCPUs (Intel Xeon).", "anneals by molecular dynamics, and relaxations with a learned potential, and not DFT (134 atoms): 45 s on one shared H100.", "relaxations with a learned potential, and not DFT (134 atoms): 1 s on one shared H100.", "rev-vdW-DF2 relaxation of a slab in our DFT code, 5 runs (134 atoms): 206 to 1,100 s each on 16 vCPUs (AMD EPYC, Intel Xeon).", "rev-vdW-DF2 single point on a slab in our DFT code, with a search for lower electronic states, 4 runs (134 to 165 atoms): 84 to 990 s each on 16 vCPUs (AMD EPYC, Intel Xeon).", "a search for a fragment's poses with the learned potential PET-MAD (151 atoms): 1,930 s on 16 vCPUs (Intel Xeon).", "a search for a step's saddles with the learned potential PET-MAD, 2 runs (151 to 165 atoms): 3,161 to 4,253 s each on 16 vCPUs (AMD EPYC, Intel Xeon).", "a search for a fragment's poses among spectators with the learned potential PET-MAD (165 atoms): 2,946 s on 16 vCPUs (AMD EPYC).", "rev-vdW-DF2 search for a saddle and its ends in our DFT code, with the learned potential PET-MAD choosing the steps (165 atoms): 3,556 s on 16 vCPUs (AMD EPYC).", "r²SCAN+rVV10 single point on a slab in our DFT code, with a search for lower electronic states, 2 runs (134 to 165 atoms): 370 to 945 s each on 16 vCPUs (AMD EPYC, Intel Xeon).", "optB88-vdW single point on a slab in our DFT code, with a search for lower electronic states, 2 runs (134 to 165 atoms): 93 to 98 s each on 16 vCPUs (AMD EPYC).", "RPBE single point on a slab in our DFT code, with a search for lower electronic states, 2 runs (134 to 165 atoms): 69 to 114 s each on 16 vCPUs (AMD EPYC).", "rev-vdW-DF2 force constants of an adsorbate by finite differences in our DFT code, 6 runs (165 atoms): 1,751 to 2,611 s each on 16 vCPUs (AMD EPYC)."]}